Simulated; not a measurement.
{"formula": "HfVGe", "space_group": "P4/nmm", "property": "Raman spectrum", "method": {"name": "harmonic modes at Γ, from force constants by displacements in r²SCAN", "program": "The DFT code, with our own scripts for the modes and their symmetries", "known_error": "In our tests on 8 metals, half of 23 measured Raman lines were met within 2.1%, but three were 13 to 15% off."}, "notes": ["Only a few kinds of bond are examined in naming a mode's motion, so it may also stretch others.", "The lines' areas aren't calculated.", "Scattering by magnons is left out.", "The k-points can move a metal's low modes far: in our tests a denser mesh raised one by half in one metal, and made a large imaginary one real in another.", "The values leave out spin–orbit coupling."], "caution": "Some of these results are doubtful; see the notes after them.", "structure": {"origin_choice": 2, "cell": {"a": 3.691, "c": 7.26}, "sites": [["Hf", "2c", 0.25, 0.25, 0.3622], ["V", "2a", 0.75, 0.25, 0], ["Ge", "2c", 0.25, 0.25, 0.7496]], "relaxed_in": "r²SCAN", "starting_structure": "a calculated one from the Open Quantum Materials Database"}, "values": {"lines_allowed_by_symmetry": 6, "strongest_line_cm-1": null, "strongest_line_percent_of_area": null, "strongest_line_efficiency_1e-9_per_cm_per_sr": null, "total_efficiency_1e-9_per_cm_per_sr": null, "lines": [{"frequency_cm-1": 102, "symmetry": "Eg", "kinetic_energy_and_motion": "Hf 75%, Ge 23%"}, {"frequency_cm-1": 138, "symmetry": "A1g", "kinetic_energy_and_motion": "Hf 98%"}, {"frequency_cm-1": 208, "symmetry": "A1g", "kinetic_energy_and_motion": "Ge 98%; stretches Hf–Ge and V–Ge"}, {"frequency_cm-1": 222, "symmetry": "Eg", "kinetic_energy_and_motion": "Ge 65%, Hf 25%; stretches Hf–Ge"}, {"frequency_cm-1": 300, "symmetry": "Eg", "kinetic_energy_and_motion": "V 88%; stretches V–Ge"}, {"frequency_cm-1": 313, "symmetry": "B1g", "kinetic_energy_and_motion": "V 100%; stretches V–Ge"}], "optical_modes_by_where_symmetry_allows_them": {"Raman": "2A1g + B1g + 3Eg", "infrared": "2A2u + 2Eu"}}, "ground_state": {"method": "r²SCAN", "program": "dft", "energy_above_hull_meV_per_atom": 0, "magnetic_order": "antiferromagnetic", "kind_of_order_is_decided_in_this_method": false}, "notes_on_the_results": {"notes": ["In r²SCAN the crystal has no gap, so any laser would be in resonance.", "A separate calculation of its harmonic spectrum, by frozen waves, found no imaginary mode at its own wavevectors.", "The remaining notes are on the crystal's structure and ground state.", "The magnetic order is undecided, since the lowest states are too close to rank with confidence. Only some starts reach its moments, and DFT often gives such a metal moments that the real one lacks, so this one's may not be real."]}, "run_times": {"this_property": ["r²SCAN finite-difference Γ-point phonons with their ground state (12 atoms, 484 k-points, spin-polarised): 16 min on 16 vCPUs (AMD EPYC)."]}}